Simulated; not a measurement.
{"material": "amorphous Hf₅₀Lu₃₈Al₁₂ oxynitride with 50% N", "nominal_atomic_percent": {"Al": 5.0, "Hf": 20.83, "Lu": 15.83, "N": 29.17, "O": 29.17}, "how_its_cells_were_made": "The learned potential PET-MAD-S 1.6 cooled 6 melts of about 99 atoms (starting temperature 4400 to 4500 K) at 97 to 300 K/ps, with its pressure corrected to DFT's, to 45% of their starting temperature, and then to 300 K in a few ps. VASP, in r²SCAN+rVV10 without spin, then relaxed each glass's atoms and volume at 0 K. Springs kept the hot anions from pairing. So fast a quench leaves more disorder than a real glass has, and the composition may really crystallise or unmix.", "cell": "Number 1 of 6. One cell's values scatter about the glass's.", "atoms_in_the_cell": {"Al": 5, "Hf": 21, "Lu": 16, "N": 29, "O": 30}, "structure": {"method": "A learned potential's quench, last relaxed in r²SCAN+rVV10 by our DFT code.", "cubic_cell_side_angstrom": 11.036, "positions_angstrom": {"Al": [[4.28, 5.64, 2.52], [8.71, 6.39, 3.2], [4.58, 7.3, 0.03], [9.07, 0.54, 6.03], [6.78, 2.56, 6.37]], "Hf": [[4.94, 2.56, 9.57], [3.43, 2.57, 6.7], [10.09, 1.69, 0.77], [3.0, 5.98, 7.03], [8.78, 10.9, 3.09], [6.85, 8.98, 10.56], [2.74, 10.74, 6.73], [7.14, 0.91, 0.56], [9.13, 4.99, 6.23], [5.57, 10.59, 5.32], [1.31, 10.3, 1.38], [1.62, 8.53, 9.6], [6.3, 5.41, 8.33], [6.27, 8.53, 2.84], [9.12, 3.07, 3.58], [5.79, 0.0, 8.46], [5.85, 8.13, 7.39], [2.13, 0.88, 9.61], [0.29, 2.9, 6.96], [4.44, 10.61, 1.26], [0.25, 4.23, 9.83]], "Lu": [[6.09, 5.06, 4.96], [9.46, 6.78, 8.78], [0.53, 8.37, 6.69], [4.35, 2.09, 3.61], [8.98, 5.46, 0.46], [8.43, 3.03, 9.03], [8.5, 8.12, 5.61], [1.47, 4.72, 4.48], [1.96, 2.64, 1.48], [3.34, 5.0, 10.49], [1.26, 6.78, 1.24], [9.49, 10.39, 8.54], [6.31, 3.9, 1.54], [0.85, 1.17, 4.11], [3.05, 8.05, 4.05], [9.53, 8.65, 1.31]], "N": [[9.8, 3.47, 10.83], [5.29, 8.65, 1.01], [7.68, 10.02, 1.22], [4.48, 4.32, 8.7], [5.57, 11.0, 10.47], [3.8, 1.3, 8.34], [8.09, 6.06, 4.85], [8.39, 8.43, 3.31], [8.32, 1.67, 2.1], [5.0, 4.14, 3.23], [7.31, 9.68, 8.62], [0.92, 1.11, 0.24], [8.15, 4.78, 2.34], [4.07, 0.9, 5.45], [9.64, 9.87, 6.42], [9.68, 1.14, 4.45], [4.67, 9.83, 7.13], [2.8, 7.15, 10.75], [1.57, 10.34, 8.43], [10.17, 4.43, 8.1], [10.53, 3.88, 5.13], [1.92, 7.27, 8.06], [5.16, 10.1, 3.36], [5.04, 6.37, 6.73], [4.94, 5.58, 0.77], [10.51, 10.65, 2.2], [1.54, 1.42, 6.22], [2.1, 4.17, 6.52], [7.39, 4.15, 7.2]], "O": [[5.16, 3.18, 5.84], [2.86, 10.28, 10.93], [1.22, 2.64, 8.86], [7.17, 0.73, 5.88], [10.09, 6.84, 6.59], [10.8, 6.13, 10.41], [1.99, 8.67, 2.42], [7.6, 7.02, 7.6], [2.32, 2.88, 3.66], [10.97, 2.65, 2.44], [6.54, 1.86, 8.15], [2.55, 5.97, 2.84], [10.16, 6.67, 2.11], [5.43, 1.39, 1.79], [0.44, 8.75, 0.3], [10.61, 8.58, 8.8], [8.81, 0.92, 10.29], [1.56, 4.52, 0.5], [5.59, 7.51, 9.52], [1.99, 9.47, 5.39], [6.48, 8.72, 5.51], [3.47, 2.6, 10.92], [2.7, 0.54, 2.37], [6.68, 2.79, 10.67], [8.42, 7.67, 10.78], [5.03, 7.0, 3.5], [7.77, 5.2, 9.74], [9.54, 1.57, 7.45], [7.6, 3.19, 4.85], [2.07, 6.69, 5.36]]}}, "density": {"method": "The volume that VASP's r²SCAN+rVV10 gave after the learned potential's quench.", "known_error": "It was 4% from the measured density (root mean square) in 45 oxide glasses and dense films.", "g_per_cm3": 9.35}, "thermal_conductivity": {"method": "Calculated by the harmonic theory of Allen and Feldman, in r²SCAN+rVV10 without spin, by our plane-wave PAW DFT code. That relaxed the cell's atoms again at its volume, to 0.003 eV/Å, and found its force constants by perturbation theory, at 500 eV and Γ. They were interpolated to 4×4×4 wavevectors, with the long-ranged forces of the Born charges. A mode's diffusivity sums its couplings to the others by the heat flux, and we gave that sum's delta function a Gaussian's standard deviation of 1.1 meV, which is four spacings of the lower half of the modes. The modes have Bose–Einstein statistics, and the structure is frozen at every temperature. Anharmonicity, the long free paths of sound waves, any electrons' heat and a film's interfaces are left out.", "known_error": "It usually reads low, and it failed its check on films. For about 55 bulk oxide glasses at room temperature, it gave a median 0.8 of the measured value, and 0.65 to 1.1 for eight in ten. About a quarter of those were measured as diffusivities, which we multiplied by our own heat capacities. For 19 oxide and nitride films the median was 0.8 too, but that range was 0.5 to 1.6, and it predicted the changes between one laboratory's films no better than assuming none. In–Zn and In–Ga–Zn oxides read 0.45 to 0.75, and no oxide of Hf or Zr could be checked. Other temperatures are nearly unchecked, and the cold values can be much lower still, as Si₃N₄'s was at 100 K.", "cautions": ["Some of these results are doubtful; see the notes after them."], "at_300_k_w_per_m_k": 0.732, "along_x_y_and_z_at_300_k_w_per_m_k": [0.74, 0.732, 0.722], "by_temperature_w_per_m_k": {"100 K": 0.385, "150 K": 0.508, "200 K": 0.605, "250 K": 0.678, "300 K": 0.732, "400 K": 0.799, "500 K": 0.836, "600 K": 0.859}, "notes_on_the_results": {"cautions": ["In this cell, some interpolated modes away from Γ are imaginary, and are left out."]}}, "dielectric_response": {"method": "Perturbation theory in r²SCAN+rVV10 by our DFT code, on a shifted 2×2×2 mesh, with the ions' part from the harmonic modes at Γ. One soft mode can dominate that part in a cell.", "known_error": "These weren't themselves checked against measurements. In 356 oxide cells both constants were a median 2% above those of a method in VASP, whose static constant erred by about 25% against measured oxides. That one was 1.6 to 1.8 times too high for five of nine films with much La or Zr, and only 0.4 to 0.6 of the four highest measured constants, those of Nb₂O₅, SrTa₂O₆, LaLuO₃ and a bismuth borate.", "electronic_dielectric_constant": 5.5, "static_dielectric_constant": 25.3, "mean_born_charges_e": {"Al": 2.76, "Hf": 4.65, "Lu": 3.64, "N": -3.17, "O": -2.59}}, "notes_on_the_results": {"remarks": ["1 of the 6 melts showed Bragg peaks at first, and ended amorphous only when cooled again, faster."]}, "run_times": ["r²SCAN+rVV10 relaxation, perturbation theory with a field and Allen–Feldman sums in our DFT code (101 atoms): 954 s on 16 vCPUs (AMD EPYC)."]}